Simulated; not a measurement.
{"formula": "YZnAsO", "space_group": "P4/nmm", "property": "lattice thermal conductivity", "of": {"temperature_K": 600}, "method": {"name": "the phonons' Boltzmann equation with three-phonon, four-phonon and isotope scattering, and wave-like tunnelling between branches, on forces from r²SCAN", "program": "The DFT code, phono3py 4.13 and FourPhonon 1.3, with our own scripts for the force constants", "known_error": "In our test of r²SCAN near 300 K on 7 crystals with such strongly damped phonons, it was typically a factor of 1.4 from the measured value, and mostly too low."}, "notes": ["The crystal is taken as perfectly ordered, and any mixing of its elements on one kind of site, as in a solid solution, would usually lower the conductivity, and greatly if their masses differ widely.", "The conductivity is a mean over directions, for the perfect lattice as it is at 0 K, whether or not that survives to this temperature.", "The force constants were fitted to the forces in 90 randomly displaced supercells, with Born charges found by perturbation theory with r²SCAN.", "The strongest bonds set the cubic forces' share, which says little of a loosely held atom.", "The carriers' medians are weighted by the heat that each mode carries, and that of the free path needn't be the product of the other two. These medians follow whichever modes still carry the heat, so more scattering can raise them.", "The carriers' speed along a direction is only its part that way, and the figures that name no direction are of the mean.", "Branches are counted from the lowest at each wavevector.", "The phonons' mesh has 1,183 wavevectors, and a listed mode's share of the heat is that of all its equivalent wavevectors together. The modes nearest Γ also stand for the longer waves that the mesh misses, so their shares, and those of the lowest frequencies, depend on the mesh.", "Tunnelling between branches is in the conductivity, and is left out of the shares of the heat and of the medians.", "The grains' walls are taken to scatter every phonon. The values by axis within one grain have the bulk crystal's tunnelling.", "Wavevectors q are in the reciprocal axes of the conventional cell.", "The remaining notes are on the crystal's structure and ground state.", "The gap in r²SCAN is typically 20 to 30% too narrow, by our tests."], "caution": "Some of these results are doubtful; see the notes after them.", "structure": {"origin_choice": 2, "cell": {"a": 3.938, "c": 8.88}, "sites": [["Y", "2c", 0.25, 0.25, 0.3783], ["Zn", "2a", 0.75, 0.25, 0], ["As", "2c", 0.25, 0.25, 0.8197], ["O", "2b", 0.75, 0.25, 0.5]], "relaxed_in": "r²SCAN", "starting_structure": "a calculated one from the Materials Project"}, "values": {"conductivity_W_per_m_K": 2.7, "conductivity_by_axis_W_per_m_K": {"a": 3.3, "b": 3.3, "c": 1.4}, "isotopically_pure_conductivity_W_per_m_K": 2.7, "conductivity_in_100_nm_grains_W_per_m_K": 2.2, "conductivity_by_axis_within_one_100_nm_grain_W_per_m_K": {"a": 2.9, "b": 2.9, "c": 0.94}, "frequency_below_which_heat_is_carried_in_100_nm_grains_cm-1": {"50%": 87, "90%": 434}, "percent_of_heat_by_the_lowest_three_branches_in_100_nm_grains": 40, "lattice_thermal_diffusivity_mm2_per_s": 1.2, "isochoric_heat_capacity_MJ_per_m3_K": 2.33, "heat_carriers": {"median_free_path_nm": 5.8, "median_speed_km_per_s": 2.6, "median_lifetime_ps": 2.7, "percent_of_heat_capacity_that_carries_half_the_heat": 3.2}, "heat_carriers_along_the_best_direction": {"median_speed_km_per_s": 2.1, "median_lifetime_ps": 2.1, "percent_of_heat_capacity_that_carries_half_the_heat": 3.1}, "heat_carriers_along_the_worst_direction": {"median_speed_km_per_s": 2.5, "median_lifetime_ps": 14, "percent_of_heat_capacity_that_carries_half_the_heat": 0.09}, "frequency_below_which_heat_is_carried_cm-1": {"50%": 72, "90%": 423}, "percent_of_heat_by_frequency_cm-1": {"0 to 50": 38, "50 to 100": 26, "100 to 150": 10, "150 to 200": 3, "200 to 250": 2, "250 to 300": 0, "300 to 350": 1, "350 to 400": 6, "400 to 450": 7, "450 to 500": 4, "over 500": 3}, "percent_of_heat_by_branch": {"1": 11, "2": 18, "3": 21, "4": 9, "5": 7, "6": 4, "7 to 24": 31}, "modes_that_carry_the_most_heat": [{"branch": 3, "at": "q = (1/13, 0, 0)", "equivalent_wavevectors": 4, "frequency_cm-1": 37, "speed_km_per_s": 5.3, "lifetime_ps": 25, "percent_of_heat": 5.8}, {"branch": 3, "at": "q = (0, 0, 1/7)", "equivalent_wavevectors": 2, "frequency_cm-1": 24, "speed_km_per_s": 4.4, "lifetime_ps": 68, "percent_of_heat": 4.1}, {"branch": 2, "at": "q = (1/13, 0, 1/7)", "equivalent_wavevectors": 8, "frequency_cm-1": 23, "speed_km_per_s": 3.0, "lifetime_ps": 33, "percent_of_heat": 3.9}, {"branch": 3, "at": "q = (1/13, 0, 1/7)", "equivalent_wavevectors": 8, "frequency_cm-1": 39, "speed_km_per_s": 4.7, "lifetime_ps": 10, "percent_of_heat": 3.0}, {"branch": 2, "at": "q = (1/13, 1/13, 0)", "equivalent_wavevectors": 4, "frequency_cm-1": 32, "speed_km_per_s": 3.2, "lifetime_ps": 26, "percent_of_heat": 1.8}, {"branch": 2, "at": "q = (1/13, 1/13, 1/7)", "equivalent_wavevectors": 8, "frequency_cm-1": 33, "speed_km_per_s": 3.1, "lifetime_ps": 15, "percent_of_heat": 1.6}, {"branch": 2, "at": "q = (1/13, 0, 0)", "equivalent_wavevectors": 4, "frequency_cm-1": 17, "speed_km_per_s": 2.3, "lifetime_ps": 32, "percent_of_heat": 1.4}, {"branch": 2, "at": "q = (1/13, 0, 2/7)", "equivalent_wavevectors": 8, "frequency_cm-1": 34, "speed_km_per_s": 2.9, "lifetime_ps": 14, "percent_of_heat": 1.1}], "heat_capacity_weighted_anharmonic_linewidth_percent_of_frequency": 5.3, "cubic_forces_at_classical_thermal_displacements_percent_of_harmonic": 25, "four_phonon_percent_of_heat_carrying_phonons_scattering": 14, "tunnelling_percent_of_conductivity": 8}, "ground_state": {"method": "r²SCAN", "program": "dft", "energy_above_hull_meV_per_atom": 0, "magnetic_order": "none"}, "notes_on_the_results": {"notes": ["The conductivity would be 17% higher without four-phonon scattering, and 3% lower in the relaxation-time approximation.", "Our own correction for the longest sound waves, which phono3py's mesh samples poorly, gives 9% of the conductivity.", "Tunnelling isn't calculated again for the mean values without four-phonon scattering, with one isotope of each element and in grains, but is held at 0.22 W/(m K).", "By the fitted force constants, the lowest optical mode at Γ is 52 cm⁻¹, moving the atoms mostly perpendicular to c, with 50% of its kinetic energy on Y, 29% on Zn and 15% on As; and the lowest mode of the waves that double the cell, at Z, is 33 cm⁻¹, moving the atoms mostly perpendicular to c, with 82% of its kinetic energy on Y and 12% on O. Under 40 cm⁻¹ the fit can be off by tens of cm⁻¹, and can hide a weak instability.", "At 600 K its phonons are strongly damped. Heat then also shifts their frequencies, which is left out, and can change the value by a third or more.", "A separate calculation of its harmonic spectrum, by frozen waves, found no imaginary mode at its own wavevectors."]}, "run_times": {"this_property": ["Drawing of randomly displaced supercells: 1 s on 4 vCPUs (Intel Xeon).", "r²SCAN single point, 80 runs: from 14 s (24 atoms, 12 k-points) to 51 s (32 atoms, 15 k-points) on 4 vCPUs (AMD EPYC), summing to 37 min.", "r²SCAN single point, 14 runs: from 9 s (40 atoms, 12 k-points) to 20 s (40 atoms, 3×3×3 k-mesh) on 16 vCPUs (AMD EPYC), summing to 3.1 min.", "r²SCAN DFPT permittivity and Born charges with their ground state (8 atoms, 100 k-points, 500-point k-mesh for the density and further k-points of its own for the field's response): 3.7 min on 4 vCPUs (AMD EPYC).", "phono3py and FourPhonon, phonon Boltzmann transport with three-phonon scattering and randomly sampled four-phonon processes, after a fit of force constants to given forces (8 atoms, 1,183 three-phonon q-points): 2.3 min on 16 vCPUs (Intel Xeon).", "Together these used 4.1 vCPU-hours."]}}